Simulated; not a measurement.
{"formula": "K2MnNb6Cl18", "space_group": "R-3", "property": "band gap", "method": {"name": "HSE06, without phonons or spin–orbit coupling", "program": "dft", "known_error": "In our tests on 44 magnetic insulators of 3d metals, HSE06 missed the measured gap, mostly an edge of absorption, by 0.7 eV on average, and was usually too wide."}, "notes": ["Coordinates of k are in the reciprocal axes of the conventional cell.", "The remaining notes are on the crystal's structure and ground state.", "r²SCAN+U can choose the wrong magnetic order, or give one to a crystal that really has none."], "caution": "The crystal's structure or ground state is in some doubt; see the notes after the results.", "structure": {"cell": {"a": 9.226, "c": 25.384}, "sites": [["K", "6c", 0, 0, 0.2775], ["Mn", "3a", 0, 0, 0], ["Nb", "18f", 0.0426, 0.2007, 0.5469], ["Cl", "18f", 0.0293, 0.2436, 0.9413], ["Cl", "18f", 0.0496, 0.2355, 0.389], ["Cl", "18f", 0.0504, 0.2445, 0.1675]], "relaxed_in": "r²SCAN+U (U = 1.7 eV on Mn)", "starting_structure": "a calculated one from the Materials Project"}, "values": {"band_gap_eV": 1.57, "gap_type": "direct", "valence_top_at": "zone-boundary point k = (0, 0, 1.5)", "conduction_bottom_at": "zone-boundary point k = (0, 0, 1.5)", "least_direct_gap_eV": 1.57, "sizes_of_the_largest_moments_within_atomic_spheres_μB": {"Mn": 4.55}}, "ground_state": {"method": "r²SCAN+U", "program": "dft", "energy_above_hull_meV_per_atom": 0, "band_gap_eV": 1.17, "magnetic_order": "ferromagnetic", "kind_of_order_is_decided_in_this_method": false}, "notes_on_the_results": {"notes": ["Both edges belong to the majority spin.", "The remaining notes are on the crystal's structure and ground state.", "The magnetic order is undecided, since the lowest states are too close to rank with confidence. The spins lie 9.2 Å or more apart and hardly couple, so they would be paramagnetic at all but the lowest temperatures."]}, "run_times": {"this_property": ["HSE06 single point with band energies (27 atoms, 16 k-points, bands at 2 k-points, spin-polarised): 92 s on 16 vCPUs (AMD EPYC).", "PBEsol+U single point (27 atoms, 9 k-points, spin-polarised): 16 s on 4 vCPUs (AMD EPYC).", "HSE06 single point (27 atoms, 16 k-points, spin-polarised): 3.4 min on 16 vCPUs (AMD EPYC).", "Together these used 80 vCPU-minutes."]}}